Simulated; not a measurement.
{"material": "Pm-3m NdCd(110) on Pnma IrSi(010)", "family": "joints between two conductors", "design": {"substrate": "IrSi", "film": "NdCd", "fit": 1}, "method": "One abrupt interface between two stoichiometric slabs in vacuum, at 0 K, with the film strained to the substrate. Indices are on the axes of each space group's standard setting. Each crystal was relaxed beforehand in r²SCAN+rVV10 in VASP. The learned potential PET-MAD ranked its faces and endings, and with D3 chose the arrangement, and but for magnetic metals and some other magnets set the film's thinning and inner displacements and each slab's far face, which DFT holds as they are. r²SCAN+rVV10 in our DFT code (PAW, 480 eV, dipole correction) relaxed up to 6 Å on each side of the interface, and the same atoms of each slab alone, for up to three pairs of endings. The values are those of the pair with the highest work of separation less the cost of its two cuts, which is the potential's less what the bare slabs gain in DFT.", "check_against_measurements": {"summary": "The works were compared with published values for 30 pairs. The 6 pairs of solid elements, whose values rest on estimated surface energies, were 0.27 J/m² off (root mean square), but the 24 of a metal on a carbide, nitride or boride, mostly measured as liquid drops and then raised by 28% (the median by which the solid metals' calculated surface energies exceed their liquids' measured surface tensions), were 1.3 J/m² too high on average, and their differences hardly beat predicting none (1.15 against 1.26 J/m²). The work functions of 41 faces, nearly all of elements, were 0.31 eV off, and 0.11 eV too low on average. Works between other compounds, and the distance, are unchecked. About a fifth of the library was added after this comparison: most of its magnets, ordered alloys and semimetals, every crystal of over 24 atoms, and those with Pr, Nd or a noble gas.", "properties": {"work of separation": {"bar": "missed, with an error in a change of 1.18 J/m², against a bar of 0.45 and 1.44 for predicting no change", "least_change_taken_as_resolved": "1.45 J/m²"}, "contact potential": {"bar": "missed, with an error in a change of 0.41 eV, against a bar of 0.30 and 0.82 for predicting no change", "least_change_taken_as_resolved": "0.45 eV"}}}, "warnings": ["The 4f electrons of Nd are held in the core, as for a trivalent atom, by pslibrary's PAW files with an added f projector that was set by agreement with VASP.", "Nothing tests how far the two crystals would react in time, or whether this interface could be grown. Other faces, endings or oxygen contents can give very different values."], "substrate": {"formula": "IrSi", "space_group": "Pnma", "lattice_lengths_A": [5.529, 3.248, 6.244], "face": "(010)", "cells_in_the_ending": 1, "outer_planes_before_relaxing": "Ir₂Si₂, Ir₂Si₂ at 1.6 Å", "on_the_relaxed_bare_face": "each element's outermost atom lies at a depth of 0.0 Å for Si and 0.1 Å for Ir", "bare_work_function_eV": 4.99}, "film": {"formula": "NdCd", "space_group": "Pm-3m", "lattice_lengths_A": [3.823, 3.823, 3.823], "face": "(110)", "cells_in_the_ending": 1, "outer_planes_before_relaxing": "NdCd, NdCd at 2.7 Å", "on_the_relaxed_bare_face": "each element's outermost atom lies at a depth of 0.0 Å for Cd and 0.1 Å for Nd", "note": "The lattice lengths are the unstrained crystal's, and the bare levels the strained film's.", "bare_work_function_eV": 3.57}, "fit": "5 cells of NdCd(110) on 3 of IrSi(010), with [1-10] along [100], in 103.6 Å² and 146 atoms; the film is strained by +2.3% and −2.0% in the plane and +0.5% along its normal", "values": {"work_of_separation_J_per_m2": 3.16, "shortest_distance_across_A": 2.61, "contact_potential_eV": -1.42}, "standard_errors": {}, "definitions": {"work_of_separation_J_per_m2": "The energy to part the interface into two relaxed slabs, with the film still strained.", "shortest_distance_across_A": "The shortest distance between an atom of the substrate and one of the film.", "contact_potential_eV": "The film's work function less the substrate's, on the bare faces that join."}, "search": ["the learned potential PET-MAD, with D3's dispersion, relaxed 32 placings, and has a work of separation of 3.08 J/m² for this one", "IrSi ends, before relaxing and in one cell of its face, in Ir₂Si₂, Ir₂Si₂ at 1.6 Å", "NdCd ends, before relaxing and in one cell of its face, in NdCd, NdCd at 2.7 Å", "the potential has no spin, and was given La in place of Nd"], "other_endings": [], "bonding": "shortest distance across 2.61 Å (Cd–Si, the film's atom first); contacts within 1.17 times their covalent radii and 0.7 Å of both atoms' shortest: Cd–Si 3.9 per nm² at 2.61–2.85 Å, Cd–Ir 7.7 per nm² at 2.73–3.11 Å, Nd–Si 8.7 per nm² at 2.78–3.46 Å, Nd–Ir 8.7 per nm² at 2.82–3.58 Å", "structure": {"cell_A": [[5.529, 0.0, 0.0], [0.0, 18.731, 0.0], [0.0, 0.0, 38.4]], "symbols": "Ir Ir Si Si Ir Ir Si Si Ir Ir Si Si Ir Ir Si Si Ir Ir Si Si Ir Ir Si Si Ir Ir Si Si Ir Ir Si Si Ir Ir Si Si Ir Ir Si Si Ir Ir Si Si Ir Ir Si Si Ir Ir Si Si Ir Ir Si Si Ir Ir Si Si Ir Ir Si Si Ir Ir Si Si Ir Ir Si Si Ir Ir Si Si Ir Ir Si Si Ir Ir Si Si Ir Ir Si Si Ir Ir Si Si Ir Ir Si Si Nd Cd Nd Cd Nd Cd Nd Cd Nd Cd Nd Cd Nd Cd Nd Cd Nd Cd Nd Cd Nd Cd Nd Cd Nd Cd Nd Cd Nd Cd Nd Cd Nd Cd Nd Cd Nd Cd Nd Cd Nd Cd Nd Cd Nd Cd Nd Cd Nd Cd", "substrate_atoms": 96, "positions_from_the_learned_potential_A": [[2.85, 1.86, 6.87], [0.09, 1.27, 6.88], [3.8, 5.99, 6.76], [1.04, 3.38, 6.76], [2.78, 4.44, 8.18], [0.02, 4.92, 8.18], [1.76, 0.39, 8.3], [4.52, 2.73, 8.3], [2.75, 1.84, 9.96], [5.52, 1.28, 9.96], [3.77, 5.81, 9.93], [1.01, 3.56, 9.93], [2.75, 4.4, 11.56], [5.51, 4.97, 11.56], [1.76, 0.4, 11.56], [4.53, 2.72, 11.56], [2.73, 1.79, 13.22], [5.49, 1.26, 13.18], [3.79, 5.84, 13.17], [1.0, 3.48, 13.17], [2.78, 4.36, 14.77], [0.02, 4.93, 14.77], [1.71, 0.42, 14.88], [4.52, 2.68, 14.81], [2.71, 1.82, 16.59], [5.45, 1.32, 16.58], [3.82, 5.87, 16.37], [1.01, 3.54, 16.43], [2.7, 4.45, 17.89], [5.52, 5.14, 17.93], [1.56, 0.39, 18.11], [4.56, 3.0, 17.97], [2.85, 8.1, 6.87], [0.09, 7.52, 6.88], [3.8, 12.24, 6.76], [1.04, 9.62, 6.76], [2.78, 10.69, 8.18], [0.02, 11.17, 8.18], [1.76, 6.64, 8.3], [4.52, 8.98, 8.3], [2.75, 8.08, 9.96], [5.52, 7.53, 9.96], [3.77, 12.05, 9.93], [1.01, 9.8, 9.93], [2.75, 10.64, 11.56], [5.51, 11.21, 11.56], [1.76, 6.64, 11.56], [4.53, 8.97, 11.56], [2.77, 8.09, 13.19], [0.01, 7.53, 13.18], [3.75, 12.13, 13.18], [1.01, 9.78, 13.18], [2.75, 10.69, 14.79], [5.51, 11.24, 14.8], [1.8, 6.59, 14.76], [4.52, 9.02, 14.75], [2.82, 8.09, 16.37], [0.07, 7.5, 16.27], [3.69, 12.08, 16.46], [1.05, 9.73, 16.35], [2.63, 10.57, 17.97], [5.36, 11.1, 17.85], [1.9, 6.7, 18.07], [4.64, 8.87, 17.9], [2.85, 14.34, 6.87], [0.09, 13.76, 6.88], [3.8, 18.48, 6.76], [1.04, 15.86, 6.76], [2.78, 16.93, 8.18], [0.02, 17.41, 8.18], [1.76, 12.88, 8.3], [4.52, 15.22, 8.3], [2.75, 14.33, 9.96], [5.52, 13.77, 9.96], [3.77, 18.3, 9.93], [1.01, 16.04, 9.93], [2.75, 16.89, 11.56], [5.51, 17.45, 11.56], [1.76, 12.88, 11.56], [4.53, 15.21, 11.56], [2.71, 14.34, 13.18], [5.49, 13.81, 13.22], [3.74, 18.27, 13.25], [0.97, 16.06, 13.25], [2.72, 16.86, 14.93], [5.48, 17.46, 14.93], [1.74, 12.97, 14.87], [4.46, 15.2, 14.87], [2.68, 14.27, 16.71], [5.44, 13.76, 16.56], [3.7, 18.33, 16.55], [0.97, 15.99, 16.56], [2.61, 16.91, 18.15], [5.36, 17.46, 18.07], [1.52, 12.72, 18.14], [4.46, 15.28, 18.11], [3.84, 12.63, 31.64], [1.07, 14.5, 31.42], [1.07, 12.62, 28.69], [3.84, 14.51, 28.93], [3.84, 12.63, 25.95], [1.08, 14.5, 25.95], [1.11, 12.77, 22.92], [3.87, 14.33, 23.26], [3.97, 12.84, 19.78], [1.22, 14.86, 19.91], [3.84, 16.38, 31.64], [1.07, 18.25, 31.42], [1.07, 16.37, 28.69], [3.84, 18.25, 28.93], [3.84, 16.38, 25.95], [1.08, 18.25, 25.95], [1.09, 16.35, 23.3], [3.83, 18.48, 23.23], [4.01, 16.38, 20.81], [1.24, 18.06, 20.56], [3.84, 1.39, 31.64], [1.07, 3.26, 31.42], [1.07, 1.39, 28.69], [3.84, 3.27, 28.93], [3.84, 1.39, 25.95], [1.08, 3.26, 25.95], [1.08, 1.5, 22.96], [3.84, 3.15, 23.19], [3.98, 0.93, 19.78], [1.08, 3.15, 19.94], [3.84, 5.14, 31.64], [1.07, 7.01, 31.42], [1.07, 5.13, 28.69], [3.84, 7.01, 28.93], [3.84, 5.14, 25.95], [1.08, 7.01, 25.95], [1.06, 5.16, 23.13], [3.81, 7.05, 23.16], [3.81, 4.94, 20.41], [0.66, 7.15, 20.35], [3.84, 8.89, 31.64], [1.07, 10.76, 31.42], [1.07, 8.88, 28.69], [3.84, 10.76, 28.93], [3.84, 8.88, 25.95], [1.08, 10.76, 25.95], [1.03, 8.95, 23.2], [3.85, 10.94, 23.05], [3.38, 8.89, 20.39], [0.8, 10.62, 20.39]], "relaxed_positions_A": [[2.85, 1.86, 6.87], [0.09, 1.27, 6.88], [3.8, 5.99, 6.76], [1.04, 3.38, 6.76], [2.78, 4.44, 8.18], [0.02, 4.92, 8.18], [1.76, 0.39, 8.3], [4.52, 2.73, 8.3], [2.75, 1.84, 9.96], [5.52, 1.28, 9.96], [3.77, 5.81, 9.93], [1.01, 3.56, 9.93], [2.75, 4.4, 11.56], [5.51, 4.97, 11.56], [1.76, 0.4, 11.56], [4.53, 2.72, 11.56], [2.74, 1.79, 13.23], [5.49, 1.24, 13.16], [3.78, 5.85, 13.16], [0.99, 3.44, 13.16], [2.75, 4.36, 14.75], [-0.0, 4.92, 14.73], [1.7, 0.42, 14.89], [4.51, 2.66, 14.81], [2.72, 1.83, 16.58], [5.46, 1.35, 16.61], [3.82, 5.88, 16.31], [0.97, 3.53, 16.42], [2.68, 4.47, 17.79], [5.51, 5.22, 17.9], [1.59, 0.39, 18.08], [4.53, 3.04, 18.01], [2.85, 8.1, 6.87], [0.09, 7.52, 6.88], [3.8, 12.24, 6.76], [1.04, 9.62, 6.76], [2.78, 10.69, 8.18], [0.02, 11.17, 8.18], [1.76, 6.64, 8.3], [4.52, 8.98, 8.3], [2.75, 8.08, 9.96], [5.52, 7.53, 9.96], [3.77, 12.05, 9.93], [1.01, 9.8, 9.93], [2.75, 10.64, 11.56], [5.51, 11.21, 11.56], [1.76, 6.64, 11.56], [4.53, 8.97, 11.56], [2.79, 8.11, 13.19], [0.03, 7.52, 13.18], [3.74, 12.15, 13.17], [1.0, 9.79, 13.18], [2.73, 10.7, 14.78], [5.49, 11.25, 14.81], [1.79, 6.56, 14.71], [4.52, 9.06, 14.72], [2.84, 8.1, 16.28], [0.09, 7.49, 16.17], [3.68, 12.09, 16.45], [1.05, 9.71, 16.33], [2.63, 10.54, 17.95], [5.37, 11.1, 17.79], [1.91, 6.72, 18.0], [4.62, 8.86, 17.83], [2.85, 14.34, 6.87], [0.09, 13.76, 6.88], [3.8, 18.48, 6.76], [1.04, 15.86, 6.76], [2.78, 16.93, 8.18], [0.02, 17.41, 8.18], [1.76, 12.88, 8.3], [4.52, 15.22, 8.3], [2.75, 14.33, 9.96], [5.52, 13.77, 9.96], [3.77, 18.3, 9.93], [1.01, 16.04, 9.93], [2.75, 16.89, 11.56], [5.51, 17.45, 11.56], [1.76, 12.88, 11.56], [4.53, 15.21, 11.56], [2.73, 14.37, 13.15], [5.5, 13.8, 13.23], [3.72, 18.27, 13.25], [0.95, 16.05, 13.25], [2.68, 16.85, 14.96], [5.45, 17.48, 14.94], [1.74, 12.99, 14.86], [4.43, 15.2, 14.87], [2.69, 14.26, 16.74], [5.46, 13.75, 16.51], [3.7, 18.35, 16.55], [0.95, 15.96, 16.53], [2.6, 16.89, 18.1], [5.36, 17.47, 18.03], [1.53, 12.71, 18.16], [4.47, 15.26, 18.09], [3.83, 12.65, 31.43], [1.06, 14.52, 31.21], [1.06, 12.64, 28.47], [3.83, 14.52, 28.71], [3.83, 12.65, 25.73], [1.07, 14.52, 25.73], [1.14, 12.74, 22.78], [3.89, 14.35, 23.11], [3.99, 12.84, 19.75], [1.26, 14.85, 19.96], [3.83, 16.4, 31.43], [1.06, 18.27, 31.21], [1.06, 16.39, 28.47], [3.83, 18.27, 28.71], [3.83, 16.39, 25.73], [1.07, 18.27, 25.73], [1.14, 16.37, 23.15], [3.86, 18.46, 23.09], [4.06, 16.4, 20.67], [1.27, 18.04, 20.46], [3.83, 1.41, 31.43], [1.06, 3.28, 31.21], [1.06, 1.4, 28.47], [3.83, 3.29, 28.71], [3.83, 1.41, 25.73], [1.07, 3.28, 25.73], [1.1, 1.48, 22.82], [3.85, 3.14, 23.05], [4.0, 0.95, 19.77], [1.07, 3.27, 19.96], [3.83, 5.16, 31.43], [1.06, 7.03, 31.21], [1.06, 5.15, 28.47], [3.83, 7.03, 28.71], [3.83, 5.16, 25.73], [1.07, 7.03, 25.73], [1.05, 5.15, 23.01], [3.84, 7.03, 23.06], [3.78, 4.98, 20.34], [0.67, 7.13, 20.26], [3.83, 8.9, 31.43], [1.06, 10.77, 31.21], [1.06, 8.9, 28.47], [3.83, 10.78, 28.71], [3.83, 8.9, 25.73], [1.07, 10.78, 25.73], [1.07, 8.91, 23.05], [3.89, 10.93, 22.98], [3.42, 8.91, 20.34], [0.81, 10.57, 20.28]], "largest_force_eV_per_A": 0.059}, "run_times": ["structure search with the learned potential PET-MAD and D3 (146 atoms): 231 s on 16 vCPUs (AMD EPYC).", "r²SCAN+rVV10 relaxation of a slab in our DFT code, 3 runs (50 to 146 atoms): 160 to 1,231 s each on 16 vCPUs (Intel Xeon).", "r²SCAN+rVV10 single point of a slab in our DFT code, 3 runs (50 to 146 atoms): 59 to 572 s each on 16 vCPUs (AMD EPYC, Intel Xeon)."]}